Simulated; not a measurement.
{"film": "amorphous In–Zn oxide (In:Zn = 5:1)", "defect": "one added H", "method": "Plane-wave PAW DFT in VASP 6.6.1, with the potentials In_d, Ga_d_GW, Zn, O and H, at 450 eV, in a periodic amorphous cell of about 72 metal atoms, made self-consistent at the one k-point (¼, ¼, ¼). Each run begins with a rough one in PBEsol, which in a charged cell gives a BRMIX warning, as it starts from neutral atoms. Every run is a single point at a structure that r²SCAN relaxed in our DFT code, in a cell that a learned potential had quenched. A defect's structure is a minimum from a search about one site. It needn't be the lowest there, nor its charge the stable one. The cell has one defect for about 100 O, and a uniform background cancels any charge. Its O are matched to the perfect film's by the least movement, which also names any vacant site, and a distance from the defect is from the nearest of that site and its H. The O K edge is the absorption of X-rays by one O's 1s electron, in the dipole approximation, as the mean of three polarisations. The cell is made self-consistent, without spin, with a whole 1s electron or half of one taken from that O and from the cell, in the meta-GGA r²SCAN or LAK. With that density held, the empty levels are found at four special k-points. A line's energy is its level, plus the cost in total energy of the whole hole in the same functional, plus one constant for each method, which puts crystalline ZnO's highest peak at 537.6 eV, the median of seven published spectra, which span 1.1 eV. Lines are Gaussians, 1 eV wide at half height, and there are no vibrations or excitations of a second electron. Everything is for 528 to 548 eV. The edge is where the cross-section first reaches 0.25 Mb, the mean energy is weighted by it, and a peak is a maximum that stands out by 3% of the highest. An initial-state shift is the depth of r²SCAN's 1s level with no hole, less the mean in the perfect cell. For that, the levels of the half of the atoms that lie furthest from the defect are aligned with the perfect cell's. The O is the hydroxyl's, or at a vacancy the one within 4 Å whose level the vacancy changes most, up or down. It's compared with the O at the same site of the perfect film. A film's spectrum would be the mean over all its O. The initial-state shifts aren't corrected for the charged defect's periodic images or background. In, Ga and Zn count as bonded to O within 2.65, 2.35 and 2.5 Å, and to H within 2.45, 2.2 and 2.25, and H to O within 1.3.", "film's_making": "The film is modelled by 7 cubic, periodic and stoichiometric cells of 174 atoms, with no surface and no hydrogen of their own. A learned potential cooled each from a melt, at 30 K/ps from 1,900 to 700 K, at no pressure. Most compositions were cooled more slowly, but those like this one then tend to crystallise. 1 more of this film's cells was dropped for beginning to crystallise. r²SCAN relaxed the cells to zero pressure, though a cube keeps a shear stress of about 1 GPa, and aged them: it put a vacancy (neutral, and +2) or a proton at each O, or a hydride beside each metal atom, relaxed, undid that and relaxed again, and kept any form that was over 0.04 eV lower with no O–O or metal–metal bond. A wider search can still find lower ones. A sputtered or ALD film isn't made so, and its structure may differ.", "known_errors": "At three sites in r²SCAN with a whole hole, a 3×3×3 mesh in place of the four k-points changed the cross-section by 1% on average, and moved the edge and peaks by at most 0.1 eV, though a faint peak can come or go. No larger cell was tried, and no second code has repeated a spectrum.", "lab_check": "Six measured peaks of crystalline β-Ga₂O₃, In₂O₃ and Mg(OH)₂ were compared with our nearest ones. On the scale that we had fixed beforehand, from the highest peaks of ZnO and MgO, r²SCAN's with a whole hole were 1.0 eV off on average, or 30% of the peaks' spacing, which misses our bar of 15%. That matched different peaks of MgO, so after seeing the spectra we set the scale here on ZnO alone. On it the miss is 0.5 eV (15%) with a whole hole in either functional, which is no fresh test. Half a hole does as well on the oxides, but gives no separate first peak in the hydroxide. The heights weren't checked, and we found no measured spectrum of a film like these or of a defect.", "series": "O K edges: added H atoms in amorphous In–Zn oxide (In:Zn = 5:1)", "cell": {"name": "cell 4, site 150", "atoms_with_no_defect": "In60 Zn12 O102", "side_Å": 13.25, "film's_density_g/cm³": 6.63}, "charge": "+1", "hydrogen_is": "a hydroxyl", "atoms_within_4_Å_of_the_defect_or_described_below,_by_their_numbers_in_this_cell,_xyz_in_Å": "H 174: 0.00 0.00 0.00; O 129: 0.50 -0.21 0.82; O 155: 0.20 1.20 -1.28; Zn 65: -1.36 1.81 -0.40; O 150: -0.61 -1.92 -1.21; In 27: 2.14 0.97 -0.30; In 42: 0.93 -2.25 0.18; O 105: -2.08 0.92 1.31; In 23: -1.03 -0.57 2.35; O 80: 2.52 -1.20 -0.79; O 130: -1.08 -2.61 1.55; O 82: -3.08 1.40 -1.33; O 140: 0.63 -0.40 3.56; In 1: -2.23 -2.89 -0.35; O 98: -1.27 3.52 0.48; In 51: -0.25 -1.99 -3.20; In 58: 0.71 2.29 -2.93; O 93: 2.47 2.81 0.72; O 88: 2.74 1.23 -2.35; O 156: 2.40 -2.48 1.75; O 167: -3.65 -1.30 -0.75", "O": "atom 129", "is": "a hydroxyl's O", "neighbours_(and_how_many_O_each_metal_has)": "In at 2.18 Å (6 O), In at 2.19 Å (5 O), In at 2.32 Å (6 O); H at 0.983 Å", "from_the_defect_Å": 0.98, "in_the_perfect_film": "In at 2.09 Å (5 O), In at 2.11 Å (6 O), In at 2.15 Å (6 O)", "moved_from_there_Å": 0.32, "initial-state_shift_in_r²SCAN_eV": 0.82, "of_which_the_change_from_the_perfect_film_eV": 1.56, "absorption_in_the_perfect_film": {"cross-section_in_Mb_at_every_0.5_eV_from_528_eV": {"r²SCAN, whole hole": "0.00 0.00 0.00 0.02 0.07 0.16 0.28 0.41 0.54 0.73 0.86 0.86 0.70 0.54 0.50 0.49 0.49 0.50 0.52 0.64 0.76 0.76 0.75 0.82 0.81 0.66 0.53 0.48 0.43 0.38 0.36 0.34 0.29 0.26 0.25 0.26 0.26 0.29 0.31 0.31 0.32", "r²SCAN, half a hole": "0.00 0.00 0.02 0.06 0.13 0.22 0.31 0.40 0.54 0.70 0.88 0.98 0.86 0.66 0.57 0.56 0.55 0.53 0.60 0.76 0.83 0.83 0.90 1.00 1.00 0.89 0.73 0.61 0.55 0.52 0.47 0.40 0.34 0.31 0.30 0.30 0.32 0.34 0.34 0.34 0.36", "LAK, whole hole": "0.00 0.00 0.00 0.02 0.07 0.18 0.31 0.41 0.53 0.70 0.82 0.83 0.70 0.56 0.53 0.48 0.46 0.47 0.50 0.61 0.71 0.72 0.72 0.80 0.78 0.64 0.52 0.48 0.43 0.38 0.36 0.33 0.28 0.26 0.25 0.26 0.27 0.29 0.31 0.31 0.31"}, "peaks_in_eV_(and_Mb)": {"r²SCAN, whole hole": "533.3 (0.88), 538.2 (0.77), 539.7 (0.83)", "r²SCAN, half a hole": "533.5 (0.98), 539.7 (1.01)", "LAK, whole hole": "533.3 (0.85), 539.7 (0.81)"}, "edge_eV": {"r²SCAN, whole hole": 530.88, "r²SCAN, half a hole": 530.63, "LAK, whole hole": 530.78}, "mean_energy_eV": {"r²SCAN, whole hole": 538.18, "r²SCAN, half a hole": 538.32, "LAK, whole hole": 538.17}}, "absorption_with_the_defect": {"cross-section_in_Mb_at_every_0.5_eV_from_528_eV": {"r²SCAN, whole hole": "0.00 0.00 0.00 0.00 0.00 0.00 0.00 0.01 0.03 0.09 0.21 0.36 0.50 0.69 0.92 1.07 1.10 0.97 0.76 0.64 0.66 0.72 0.81 0.89 0.98 1.03 0.92 0.79 0.68 0.58 0.52 0.50 0.45 0.38 0.33 0.30 0.29 0.30 0.33 0.35 0.36", "r²SCAN, half a hole": "0.00 0.00 0.00 0.00 0.00 0.00 0.01 0.03 0.07 0.14 0.23 0.32 0.45 0.63 0.78 0.83 0.78 0.76 0.75 0.70 0.67 0.68 0.77 0.92 1.07 1.16 1.24 1.20 1.01 0.85 0.79 0.71 0.60 0.53 0.45 0.37 0.35 0.37 0.39 0.42 0.41", "LAK, whole hole": "0.00 0.00 0.00 0.00 0.00 0.00 0.00 0.01 0.02 0.08 0.20 0.34 0.46 0.64 0.88 1.09 1.17 1.03 0.79 0.65 0.61 0.65 0.76 0.83 0.89 0.97 0.91 0.80 0.69 0.58 0.52 0.50 0.48 0.41 0.34 0.31 0.29 0.30 0.32 0.33 0.35"}, "peaks_in_eV_(and_Mb)": {"r²SCAN, whole hole": "535.8 (1.11), 540.4 (1.04)", "r²SCAN, half a hole": "535.4 (0.83), 541.1 (1.25)", "LAK, whole hole": "535.9 (1.17), 540.5 (0.97)"}, "edge_eV": {"r²SCAN, whole hole": 533.14, "r²SCAN, half a hole": 533.11, "LAK, whole hole": 533.18}, "mean_energy_eV": {"r²SCAN, whole hole": 539.45, "r²SCAN, half a hole": 540.05, "LAK, whole hole": 539.48}}, "change_from_the_perfect_film_eV": {"edge": {"r²SCAN, whole hole": 2.26, "r²SCAN, half a hole": 2.47, "LAK, whole hole": 2.4}, "mean energy": {"r²SCAN, whole hole": 1.27, "r²SCAN, half a hole": 1.73, "LAK, whole hole": 1.32}}, "run_times": ["r²SCAN ground state, with core levels and field gradients, in VASP, 2 runs (174 to 175 atoms): 573 to 638 s each on 16 vCPUs (AMD EPYC, Intel Xeon).", "r²SCAN single point with a core hole, and its absorption at that density, in VASP, 2 runs (174 to 175 atoms): 1,351 to 1,611 s each on 16 vCPUs (AMD EPYC, Intel Xeon).", "r²SCAN single point with half a core hole, and its absorption at that density, in VASP, 2 runs (174 to 175 atoms): 2,551 to 3,137 s each on 16 vCPUs (AMD EPYC, Intel Xeon).", "LAK single point with a core hole, and its absorption at that density, in VASP, 2 runs (174 to 175 atoms): 2,447 to 3,202 s each on 16 vCPUs (AMD EPYC).", "LAK ground state, with core levels and field gradients, in VASP, 2 runs (174 to 175 atoms): 733 to 756 s each on 16 vCPUs (Intel Xeon)."]}